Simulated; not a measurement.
{"formula": "Ca2Bi10O17", "space_group": "P1", "property": "effective masses", "method": {"name": "r²SCAN+rVV10 without spin–orbit coupling or phonons, as the bare bands' conductivity masses, averaged over each edge's carriers at 300 K", "program": "The DFT code and BoltzTraP2 26.3.1"}, "notes": ["A carrier's mass is the harmonic mean over directions.", "The distance to the next band is the least at one k-point, among the states within 0.1 eV of the edge.", "Spin–orbit coupling on its heavy atoms can change the masses markedly.", "Coordinates of k are in the reciprocal axes of the conventional cell.", "The remaining notes are on the crystal's structure and ground state.", "Without spin–orbit coupling, a wide gap in r²SCAN+rVV10 of an oxide of Bi is typically within about 10% of the measured edge of absorption.", "With spin–orbit coupling a gap in r²SCAN+rVV10 is usually too narrow, so it needn't be nearer the real one than the gap without."], "caution": "Some of these results are doubtful; see the notes after them.", "values": {"electron_mass_mₑ": 1.7, "electron_masses_by_direction_mₑ": {"at 11° from the normal to the ac plane": 0.83, "at 2° from a": 2.3, "at 4° from the normal to the ab plane": 6.8}, "electron_mass_within_layers_mₑ": 1.2, "electron_density_of_states_mass_mₑ": 2.9, "effective_density_of_conduction_states_at_300_K_per_cm3": 1.2e+20, "conduction_bottom_at": "zone-boundary point k = (0.5, 0, −0.5)", "distance_to_the_next_conduction_band_eV": 0.27, "hole_mass_mₑ": 9.5, "hole_masses_by_direction_mₑ": {"at 3° from [110]": 6.5, "at 19° from [1−10]": 8.6, "at 18° from the normal to the ab plane": 22}, "hole_mass_within_layers_mₑ": 7.6, "hole_density_of_states_mass_mₑ": 10, "effective_density_of_valence_states_at_300_K_per_cm3": 8.3e+20, "valence_top_at": "zone-boundary point k = (0.5, −0.5, 0)", "distance_to_the_next_valence_band_eV": 0.01}, "structure": {"cell": {"a": 7.365, "b": 7.161, "c": 9.818, "alpha": 94.36, "beta": 103.15, "gamma": 104.34}, "sites": [["Ca", "1a", 0, 0, 0], ["Ca", "1a", 0.6227, 0.5106, 0.9799], ["Bi", "1a", 0.2355, 0.1349, 0.6963], ["Bi", "1a", 0.2123, 0.6278, 0.6357], ["Bi", "1a", 0.3117, 0.895, 0.3042], ["Bi", "1a", 0.4164, 0.4034, 0.3036], ["Bi", "1a", 0.5182, 1.0058, 1.0177], ["Bi", "1a", 0.6837, 0.1564, 0.6322], ["Bi", "1a", 0.7681, 0.6712, 0.6896], ["Bi", "1a", 0.8203, 0.8345, 0.3311], ["Bi", "1a", 0.9201, 0.3176, 0.2816], ["Bi", "1a", 1.1359, 0.518, 0.9833], ["O", "1a", 0.0316, 0.8154, 0.6373], ["O", "1a", 0.1451, 0.1606, 0.2268], ["O", "1a", 0.1579, 0.5546, 0.2726], ["O", "1a", 0.2424, 0.8179, 0.0822], ["O", "1a", 0.409, 0.4861, 0.1106], ["O", "1a", 0.2692, 0.1425, 0.9085], ["O", "1a", 0.3324, 0.6226, 0.8504], ["O", "1a", 0.3972, 0.9358, 0.6552], ["O", "1a", 0.5492, 0.3247, 0.7452], ["O", "1a", 0.5547, 0.7815, 0.3839], ["O", "1a", 0.5287, 0.1204, 0.2334], ["O", "1a", 0.7673, 0.5376, 0.3114], ["O", "1a", 0.7396, 0.8422, 0.1142], ["O", "1a", 0.7878, 0.2764, 0.0649], ["O", "1a", 0.8258, 0.0154, 0.7759], ["O", "1a", 0.8816, 0.6788, 0.9007], ["O", "1a", 0.9264, 0.4404, 0.6709]], "relaxed_in": "r²SCAN+rVV10", "starting_structure": "a calculated one from the Alexandria database"}, "ground_state": {"method": "r²SCAN+rVV10", "program": "dft", "energy_above_hull_meV_per_atom": 38, "magnetic_order": "none"}, "notes_on_the_results": {"notes": ["HSE06 puts the valence top near k = (0.07, −0.16, 0.38), so the holes' masses may differ from these.", "The remaining notes are on the crystal's structure and ground state.", "The crystal's relaxation moved far from the starting structure.", "The ground state's band edges weren't searched for again with spin–orbit coupling, so its gap with that may be too wide."], "on_the_method": {"known_error": "We have no test on bands as narrow as its holes', whose masses depend strongly on the functional, and whose real carriers often hop as small polarons."}}, "run_times": {"this_property": ["r²SCAN+rVV10 single point with band energies, 6 runs (29 atoms, 24 k-points): from 16 s (bands at 1 k-point) to 2.3 min (bands at 320 k-points) on 16 vCPUs (AMD EPYC), summing to 8.4 min.", "BoltzTraP2, band interpolation and Boltzmann transport (29 atoms, 8 bands, 587 irreducible k-points): 5 s on 4 vCPUs (Intel Xeon).", "Together these used 2.3 vCPU-hours."]}}